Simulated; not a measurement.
{"formula": "Rh3PtGa2", "space_group": "P2/m", "property": "optical response and colour of a metal", "method": {"name": "r²SCAN", "program": "dft", "known_error": "In our tests on 21 metals, its reflectance near 633 nm missed the measured one by 4 percentage points in the median, but by 19 to 28 in copper, TiN and AuAl₂, and in an earlier test by 38 in VN."}, "notes": ["The spectrum is that of independent particles, without local fields or spin–orbit coupling. The free electrons' damping isn't calculated, but taken as 0.1 eV. The transitions between bands are smeared by 0.1 eV, and their lifetimes, which would smooth peaks and dips, are left out.", "A reflectance is a flat surface's at normal incidence, and the colour is that of its mirror reflection in daylight. They and ε are means over polarisations. The film is free-standing and has that mean ε, and the sunlight is AM1.5G. The sphere is far smaller than the wavelength, and a value for a range is a mean over photon energy.", "The lowest plasmon is taken as the first energy at which ε₁ rises through zero with an ε₂ under 2, or under 5 if that zero is sharp. The strongest peak of energy loss can lie far higher. Over 8 eV ε₁ often grazes zero, so the plasmon can be many eV wide, and another zero could have counted. Its energy hasn't been tested against measurement."], "structure": {"cell": {"a": 4.539, "b": 2.849, "c": 6.55, "beta": 98.6}, "sites": [["Rh", "1a", 0, 0, 0], ["Rh", "2m", 0.2742, 0, 0.6463], ["Pt", "1e", 0.5, 0.5, 0], ["Ga", "2n", 0.2127, 0.5, 0.321]], "relaxed_in": "r²SCAN", "starting_structure": "a calculated one from the Alexandria database"}, "values": {"unscreened_plasma_energy_of_free_electrons_eV": 5.03, "least_unscreened_plasma_energy_over_polarisations_eV": 4.22, "polarisation_of_plasmon_and_onset": "in the direction in which the crystal conducts best", "lowest_plasmon_eV": 21.14, "interband_onset_eV": null, "reflectance_percent": {"450 nm": 57, "550 nm": 58, "633 nm": 59, "650 nm": 60}, "permittivity_at_633_nm": {"ε1": -3.9, "ε2": 21}, "interband_ε2": {"0.5 eV": 101, "0.75 eV": 59, "1 eV": 39, "1.25 eV": 29, "1.5 eV": 26, "2 eV": 21, "3 eV": 13, "5 eV": 7.1}, "plasmonic_quality_−ε1/ε2_at_633_nm": 0.18, "colour_CIELAB": {"L*": 81, "a*": 0, "b*": 1, "C*": 1}, "sunlight_absorbed_by_an_opaque_piece_percent": 35, "daylight_through_a_10_nm_film_percent": 21, "width_of_hyperbolic_range_eV": 0.0, "absorption_of_a_small_sphere_in_water_um2_per_um3": {"400 to 700 nm": 15, "700 to 1350 nm": 4.4}, "mean_interband_ε2_from_800_to_2500_nm": 46}, "ground_state": {"method": "r²SCAN", "program": "dft", "energy_above_hull_meV_per_atom": 15, "magnetic_order": "none"}, "notes_on_the_results": {"notes": ["The free electrons' plasma energy is 5.03 eV (5.9 along b, 4.8 at 10° from a and 4.2 at 19° from c). The plasmon is given for light polarised in the direction in which the crystal conducts best. That polarisation's ε₁ first rises through zero at 4.57 eV, but with an ε₂ of 6.2 that is too damped to count as a plasmon. The lowest zero that is sharp, or has little loss, is the plasmon at 21.14 eV.", "For light polarised in the direction in which the crystal conducts best, the ε₂ of the transitions between bands is already over 1 at 0.3 eV, the lowest energy that is looked at, so no onset is given. A clear window, in which it stays under 1 just above the plasmon, is looked for only where the plasmon lies under 5 eV.", "At 633 nm, by axis, ε is −7.2 + 20i at 28° from a, −6.6 + 19i along b and 2.1 + 24i at 19° from c. Depending on the polarisation, the reflectance runs from 56 to 61%, a contrast of 5 points.", "The absorption of a small sphere of it in water has no strong, clear peak between 0.5 and 5 eV, but rises to 62 μm² per μm³ by 5 eV. The sphere's plasmon needs ε₁ near −3.5 and a small ε₂.", "From 4.58 eV to 6.73 eV, ε₁ is negative for one polarisation and positive for another, and that is the widest of several such stretches. But to count as hyperbolic it has to be larger in size than ε₂ in both, and no such range is 0.05 eV wide. Within that stretch it comes nearest at 5.13 eV, where ε is −0.73 + 7.0i at 29° from a and 0.61 + 5.9i along b.", "The remaining notes are on the crystal's structure and ground state.", "The crystal lies 15 meV per atom above another structure of this formula, one from Alexandria in space group Pmc2_1."]}, "run_times": {"this_property": ["r²SCAN single point with independent-particle optics (6 atoms, 700 k-points, 350-point k-mesh for the optics, 97 bands, k·p interpolation between the k-points): 3.3 min on 4 vCPUs (Intel Xeon)."]}}